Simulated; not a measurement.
{"material": "amorphous Hf₅₂Si₂₆La₂₂ oxide", "family": "amorphous high-κ oxides", "design": {"base": "Hf", "second": "La", "second_percent": 22, "third": "Si", "third_percent": 26, "fourth": null, "fourth_percent": 0, "nitrogen": 0}, "nominal_atomic_percent": {"Hf": 17.99, "La": 7.61, "O": 65.4, "Si": 9.0}, "method": "One cell of this glass, which learned potentials quenched from the melt and DFT then relaxed. One cell's values scatter about the glass's. Springs kept the hot anions from pairing. So fast a quench leaves more disorder than a real glass has, and the composition may really crystallise or unmix. VASP then calculated the cells in r²SCAN+rVV10 at one k-point, without spin. A cell counts as relaxed if no force is over 0.15 eV/Å. A learned potential proposes how the ions follow a strain or a field, and directions in which it slides are pinned. That can leave one cell's modulus a fifth too high. The moduli are Voigt's averages, an upper bound. Neighbours are counted within 1.32 times the cation's usual distance to its three nearest anions, and their means are over the cations. The mean bond length averages each kind of bond's median. The formation energy is from the elements' crystals and molecules, whose runs had their own cutoff and k-meshes, with no correction. The electrons' responses are plain r²SCAN's. The spectrum is of independent electrons on a finer mesh, with the empty bands raised by HSE06's shift. Tauc's line is fitted where α is 30,000 to 200,000 per cm, and no gap is given where it ends well below the cells' lowest transitions. The index is at 633 nm, from ε∞ in a finite field, with that spectrum's dispersion.", "check_against_measurements": {"summary": "Against measurements on dense films and bulk glasses of oxides and oxynitrides, this method's mean error, and its root-mean-square error in a change, were: density 1% low and 5% (45 cases); Young's modulus 18% low and 21% (29 cases); index 1% high and 3% (34 cases); dielectric constant κ 3% low and 37% (76 cases); Tauc gap 13% low and 23% (31 cases, and 1 with no value). Over amorphous materials of all sorts, they were 1% high and 2% for 50 bond lengths, and 1% high and 13% for 53 coordination numbers. No formation energy or thermal conductivity was compared.", "properties": {"density": {"bar": "met", "least_change_taken_as_resolved": "12%"}, "Young's modulus": {"bar": "missed, with an error in a change of 21% (23% among films), against a bar of 11% and 64% for predicting no change", "least_change_taken_as_resolved": "26%"}, "refractive index": {"bar": "missed, with an error in a change of 4.1% among films, against a bar of 3.5% and 19% for predicting no change", "least_change_taken_as_resolved": "7%"}, "dielectric constant κ": {"bar": "missed, with an error in a change of 37% (45% among films), against a bar of 15% and 90% for predicting no change", "least_change_taken_as_resolved": "57%"}, "Tauc gap": {"bar": "missed, with an error in a change of 23%, against a bar of 9% and 39% for predicting no change", "least_change_taken_as_resolved": "26%"}, "mean bond length": {"bar": "missed, with an error in a change of 2.7% among films, against a bar of 2% and 22% for predicting no change", "least_change_taken_as_resolved": "4%"}, "mean coordination number": {"bar": "missed, with an error in a change of 13% (15% among films), against a bar of 10% and 69% for predicting no change", "least_change_taken_as_resolved": "17%"}}}, "atoms_in_the_cell": {"Hf": 18, "La": 8, "O": 66, "Si": 9}, "density_g_per_cm3": 6.907, "youngs_modulus_gpa": 112.018, "mean_coordination": 5.8, "mean_bond_length_angstrom": 2.134, "formation_energy_ev_per_atom": -3.566, "bulk_modulus_gpa": 95.123, "shear_modulus_gpa": 42.961, "failures": [], "structure_from_the_learned_potential": {"cubic_cell_side_angstrom": 11.058, "positions_angstrom": {"Hf": [[1.535, 5.467, 10.983], [6.835, 4.566, 7.669], [3.878, 10.377, 10.306], [5.492, 2.667, 4.798], [8.266, 7.523, 4.93], [9.145, 5.137, 10.228], [7.41, 10.763, 6.31], [9.972, 8.679, 10.762], [8.005, 4.703, 2.72], [0.383, 3.108, 2.165], [1.888, 0.818, 5.027], [5.045, 5.826, 4.986], [4.187, 4.16, 2.143], [0.826, 2.847, 8.254], [3.733, 5.167, 8.327], [2.063, 4.177, 5.409], [9.864, 5.163, 6.989], [6.029, 3.071, 10.524]], "La": [[7.044, 7.856, 8.73], [4.069, 1.486, 7.65], [10.966, 6.531, 3.324], [10.763, 9.575, 6.412], [3.389, 8.579, 6.828], [9.68, 10.552, 2.83], [9.587, 2.247, 4.974], [6.476, 9.064, 1.568]], "O": [[9.166, 0.473, 7.317], [5.183, 2.165, 2.81], [0.269, 7.145, 10.122], [4.738, 10.101, 3.541], [4.08, 10.182, 8.366], [5.485, 4.129, 6.163], [2.622, 8.942, 10.838], [10.697, 1.514, 9.171], [4.303, 6.237, 1.897], [2.66, 3.686, 7.377], [10.512, 4.383, 8.868], [5.618, 4.729, 0.561], [1.198, 2.839, 4.098], [4.026, 2.786, 0.451], [6.275, 1.428, 6.168], [10.871, 4.642, 0.514], [9.543, 6.04, 5.26], [5.058, 3.625, 8.721], [8.465, 0.14, 4.748], [8.334, 8.828, 6.516], [8.312, 5.897, 8.202], [10.165, 1.684, 2.563], [3.563, 5.989, 6.454], [1.557, 6.95, 1.329], [5.551, 6.16, 8.288], [2.525, 0.514, 3.159], [6.016, 4.713, 3.48], [8.724, 7.158, 10.371], [7.504, 2.58, 3.601], [6.855, 8.705, 3.927], [6.05, 9.978, 10.512], [3.634, 5.828, 10.408], [1.854, 5.978, 8.727], [8.246, 4.736, 0.845], [4.242, 10.738, 1.21], [4.468, 7.762, 4.665], [8.262, 0.672, 9.929], [1.413, 1.903, 0.914], [1.435, 8.602, 8.073], [7.581, 3.847, 9.489], [1.994, 3.503, 9.944], [5.689, 1.225, 9.599], [9.942, 4.27, 3.19], [7.03, 2.317, 0.967], [10.69, 6.995, 7.497], [3.715, 1.895, 5.372], [5.781, 7.401, 10.951], [0.29, 9.178, 1.137], [2.147, 9.995, 5.671], [9.988, 9.927, 9.208], [8.362, 3.802, 6.572], [2.877, 1.037, 9.939], [8.325, 6.621, 3.009], [11.027, 0.336, 4.893], [6.754, 6.438, 5.819], [1.271, 5.821, 4.876], [6.969, 10.278, 8.264], [8.675, 9.355, 0.98], [2.21, 4.375, 1.636], [2.598, 9.07, 2.425], [5.582, 9.705, 6.009], [3.707, 4.296, 4.153], [0.165, 3.684, 6.469], [7.153, 0.14, 2.367], [1.608, 1.361, 7.076], [10.049, 8.553, 4.313]], "Si": [[6.795, 0.049, 9.616], [6.744, 1.676, 2.399], [5.415, 9.06, 4.555], [0.807, 7.211, 8.559], [2.567, 2.294, 10.948], [3.462, 10.448, 2.587], [1.803, 8.539, 1.123], [9.541, 0.445, 8.912], [4.868, 6.193, 0.376]]}}, "structure_relaxed_by_dft": {"cubic_cell_side_angstrom": 11.064, "positions_angstrom": {"Hf": [[1.522, 5.46, 10.978], [6.834, 4.564, 7.669], [3.889, 10.375, 10.307], [5.49, 2.658, 4.81], [8.277, 7.509, 4.943], [9.135, 5.151, 10.221], [7.42, 10.77, 6.312], [9.984, 8.695, 10.761], [7.995, 4.699, 2.719], [0.381, 3.114, 2.157], [1.893, 0.824, 5.028], [5.044, 5.816, 4.992], [4.168, 4.159, 2.152], [0.835, 2.866, 8.261], [3.731, 5.158, 8.337], [2.06, 4.196, 5.422], [9.86, 5.165, 7.0], [6.034, 3.082, 10.536]], "La": [[7.04, 7.869, 8.719], [4.072, 1.484, 7.654], [10.951, 6.539, 3.291], [10.774, 9.586, 6.431], [3.394, 8.571, 6.824], [9.69, 10.547, 2.847], [9.619, 2.265, 4.974], [6.488, 9.073, 1.566]], "O": [[9.172, 0.486, 7.317], [5.198, 2.161, 2.819], [0.274, 7.149, 10.136], [4.761, 10.09, 3.526], [4.093, 10.168, 8.361], [5.481, 4.124, 6.171], [2.63, 8.942, 10.846], [10.708, 1.537, 9.18], [4.28, 6.233, 1.908], [2.668, 3.675, 7.388], [10.527, 4.395, 8.88], [5.603, 4.737, 0.559], [1.189, 2.841, 4.113], [4.029, 2.786, 0.464], [6.262, 1.422, 6.199], [10.868, 4.634, 0.522], [9.548, 6.016, 5.258], [5.066, 3.623, 8.734], [8.467, 0.155, 4.747], [8.334, 8.833, 6.523], [8.306, 5.894, 8.204], [10.177, 1.682, 2.569], [3.546, 5.964, 6.449], [1.566, 6.938, 1.328], [5.535, 6.169, 8.276], [2.55, 0.521, 3.162], [6.011, 4.727, 3.477], [8.734, 7.184, 10.341], [7.511, 2.592, 3.625], [6.872, 8.69, 3.931], [6.065, 9.972, 10.505], [3.62, 5.829, 10.413], [1.844, 5.966, 8.723], [8.234, 4.83, 0.844], [4.255, 10.743, 1.197], [4.483, 7.755, 4.671], [8.259, 0.713, 9.924], [1.414, 1.899, 0.913], [1.437, 8.599, 8.074], [7.588, 3.856, 9.5], [2.009, 3.507, 9.954], [5.679, 1.223, 9.634], [9.937, 4.268, 3.178], [7.061, 2.381, 0.994], [10.679, 7.001, 7.508], [3.715, 1.877, 5.377], [5.76, 7.412, 10.963], [0.289, 9.153, 1.146], [2.165, 10.0, 5.661], [9.996, 9.958, 9.219], [8.366, 3.797, 6.584], [2.892, 1.035, 9.937], [8.332, 6.617, 3.027], [11.035, 0.322, 4.892], [6.762, 6.418, 5.829], [1.28, 5.827, 4.833], [6.979, 10.303, 8.264], [8.684, 9.365, 0.972], [2.191, 4.373, 1.653], [2.608, 9.075, 2.425], [5.596, 9.703, 6.011], [3.715, 4.268, 4.167], [0.174, 3.71, 6.477], [7.17, 0.153, 2.359], [1.589, 1.374, 7.066], [10.059, 8.539, 4.33]], "Si": [[6.8, 0.057, 9.624], [6.764, 1.691, 2.407], [5.429, 9.056, 4.554], [0.803, 7.209, 8.566], [2.575, 2.288, 10.955], [3.478, 10.454, 2.582], [1.813, 8.528, 1.126], [9.549, 0.47, 8.917], [4.85, 6.199, 0.385]]}}, "run_times": ["melt and quench on the learned potential PET-MAD-S 1.6 (with VASP's single points, to correct its pressure), 6 runs (96 to 101 atoms): 4,659 to 8,753 s each on 4 vCPUs (AMD EPYC, Intel Xeon).", "r²SCAN+rVV10 relaxation in VASP, 6 runs (96 to 101 atoms): 465 to 3,992 s each on 16 vCPUs (AMD EPYC).", "r²SCAN response to a field in VASP, 4 runs (96 to 101 atoms): 1,265 to 2,604 s each on 16 vCPUs (AMD EPYC, Intel Xeon).", "r²SCAN+rVV10 force constants in VASP, 4 runs (96 to 101 atoms): 680 to 2,619 s each on 16 vCPUs (AMD EPYC, Intel Xeon).", "r²SCAN+rVV10 elastic constants in VASP, 6 runs (96 to 101 atoms): 1,608 to 3,398 s each on 16 vCPUs (AMD EPYC, Intel Xeon).", "HSE06 levels in VASP, 4 runs (96 to 101 atoms): 178 to 371 s each on 16 vCPUs (AMD EPYC, Intel Xeon).", "r²SCAN optical spectrum in VASP, 4 runs (96 to 101 atoms): 970 to 1,232 s each on 16 vCPUs (AMD EPYC, Intel Xeon)."]}